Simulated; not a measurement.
{"defect": "interstitial H", "place": "7.8 Å from the electrode's outer plane at interface 2, in the amorphous ZrO₂", "stack": "amorphous ZrO₂ between Pt(111) electrodes", "series": ["Interstitial H, in a stack of amorphous ZrO₂ between Pt(111) electrodes, by its depth", "Interstitials in the middle of the oxide, in a stack of amorphous ZrO₂ between Pt(111) electrodes, by the element", "Interstitial H in the middle of the oxide, for amorphous ZrO₂ between electrodes, by the electrode"], "model": "The clean cell has 210 atoms and an area of 101 Å², with sides of 10.0 and 10.0 Å. It repeats the electrode and the oxide with no vacuum, so it's a shorted capacitor with two interfaces, whose outer planes of metal are 19.4 Å apart. The electrode is 5 atomic planes of fcc Pt(111). It has r²SCAN's lattice. The oxide has its exact formula, with no further oxygen for the electrode. So thin a glass lies partly in layers along the electrodes. In r²SCAN this glass's bands lie about 0.5 eV higher in its middle than near its faces, which a charged defect feels, and which the given edges average out. The learned potential PET-MAD melted the oxide and cooled it over 19 ps to its bulk's density, with springs that kept the electrode whole and the layers from mixing. r²SCAN took the lowest of 2 such stacks, tried 14 local disturbances on it (none of the last round lowered it by over 0.06 eV), and relaxed its atoms and period. It is one model, and a real interface has many structures. A barrier comes from a straight line through the oxide's inner potentials, extended towards the metal, though in a glass they can bend. ", "method": "Plane-wave PAW DFT, with waves that fade out about a cutoff of 510 eV and end at 561, a shifted 2×2×1 k-mesh and 0.2 eV of Gaussian smearing, extrapolated to none. The meta-GGA r²SCAN and the screened hybrid HSE06 each relaxed all the atoms, and the meta-GGA LAK is a single point on r²SCAN's structures. Each functional's last run had a search for lower electronic states, and a free spin unless a note says otherwise. A hybrid gives the oxide the widest gap of these, and is the least suited to the metal. The learned potential PET-MAD relaxed 28 starts at this site. r²SCAN relaxed 3 of the resulting forms, and then the lowest with its ions moved as for a higher and a lower charge. HSE06 began from r²SCAN's lowest, from any near rival of another charge, and with those moves if a level lay near the Fermi level. Before r²SCAN's lowest form was chosen, another learned potential relaxed 64 distortions of the best so far, and r²SCAN relaxed 1 of the new forms that it gave. The lattice is the clean stack's. Every formation energy includes r²SCAN's step to a 4×4×1 mesh, which is +0.00 eV. The oxide's band edges are its bulk's in the same functional, lined up by the potential at its inner atoms. A glass's lie in the tails of its bands. The cell is neutral, so any charge on the defect comes from the electrodes, whose Fermi level sets it. Every value is for this cell's 9.9 × 10¹³ defects per cm², with no correction to a lone defect. Inside the oxide that density favours smaller charges, lowers a positive defect's levels and raises a negative one's. No value has vibrations or temperature.", "known_errors": "Against 10 measured barriers for electrons, in stacks with stoichiometric interfaces, HSE06 was 1.34 eV off on average (42% of their size), mostly too low. That failed our check, as it did no better between like cases than predicting no change. Against 8 measured barriers for electrons, in stacks with oxidised interfaces, HSE06 was 0.80 eV off on average (25% of their size), mostly too low. That failed our check, as it did no better between like cases than predicting no change. A defect's shift of the barrier had the measured sign in 9 of 9 cases in HSE06, as a median over sites, though 7 of those medians were under 0.1 eV. No formation energy or size of a shift was checked. Where this model's barriers differ from a real gate's, a defect inside the oxide can take another charge there, and its energy differs by about its charge times that. In r²SCAN, doubling the cell's area (at one k-point) lowered the formation energies of charged defects inside the oxide by 0.07 to 0.21 eV in HfO₂ (four cases, averaging 3.5% of their mean size) and by 0.4 to 0.5 eV in SiO₂ (three, 23%). It moved two in amorphous Al₂O₃ by −0.1 and +0.7 eV, the second of which had rebuilt the small cell's glass, and two at an interface by up to 0.06 eV. A harder search, from other random starts, agreed within 0.02 eV in 22 of 23 sampled cases, and lowered one O vacancy in a glass by 1.4 eV (23%). Both used only PET-MAD. Further starts from another learned potential lowered 5 of 50 cases by over 0.1 eV, by a median of 0.4 eV (19%) and up to 4.8, and the method says whether this case had those. No search annealed, so a lower form can still be missed, above all in a glass.", "notes": ["In HSE06 and r²SCAN the bonding also changed over 5 Å from the defect (9 bonds), which is particular to this model, and the bands' shifts include that dipole.", "With a free spin HSE06 makes a false magnet of this electrode (0.48 μB on its average atom), so its values here have no spin.", "With a free spin LAK makes a false magnet of this electrode (0.45 μB on its average atom), so its values here have no spin.", "Only places within 3 to 4 Å of one void were tried, and in a glass a search from 1 Å away has ended half an eV apart."], "conventions": "A formation energy exchanges atoms with H₂ molecules. Edges and peaks count from the Fermi level, and the near atoms' places from the defect, with z rising through the oxide from interface 1 to 2. The barrier runs from the Fermi level to the oxide's conduction edge, and HSE06's is for its own relaxed stack. The bands' shift fades towards a far electrode because the two are shorted. A peak is one in the density of Kohn–Sham states on the oxide's atoms near the defect, between −5 and +2.8 eV, and isn't a charge transition level. An orbital of both spins that lay wholly on those atoms would count as two states. The defect's charge state counts from the clean site, and is inferred from the count of electrons, the spin and the electrode's gain of Bader electrons, where those agree. Other charge states are given if they were found within 0.7 eV in r²SCAN, or 0.35 in HSE06. The electrode's gain is a tenth to four fifths of the charge, since the oxide's polarisation offsets part of it, and its outer layer can take part.", "formation_energy_eV": {"HSE06": -1.45, "LAK": -1.25, "r²SCAN": -1.27}, "inferred_charge_state": {"HSE06": "+1", "LAK": "+1", "r²SCAN": "+1"}, "electron_barrier_of_the_clean_interface_eV": {"HSE06": 3.08, "LAK": 2.59, "r²SCAN": 2.6}, "agreement_of_the_functionals": {"formation_energy": "the same sign in all, with a spread of 0.20 eV, or 15% of its mean size"}, "relaxed_structure": {"HSE06": {"bonds_angstrom": {"H211": {"O156": 0.97}}, "new_bonds_between_host_atoms_angstrom": {"Zr102–O140": 2.49, "Zr122–O136": 2.65, "Zr137–O176": 2.63, "Zr179–O185": 2.69}, "largest_move_of_a_host_atom_angstrom": {"within 5 Å": 0.4, "beyond": 0.46}, "near_atoms_angstrom": {"H211": [0.0, 0.0, 0.0], "O156": [-0.49, 0.48, -0.68], "O116": [1.49, 0.38, 1.53], "O131": [0.03, -2.07, -1.2], "Zr167": [-0.54, 2.51, -0.5], "O113": [-2.25, -1.43, -0.41], "Zr137": [-1.48, -0.84, -2.18], "O175": [1.4, 2.56, -0.98], "Zr104": [2.77, 1.46, 0.29], "Zr208": [-1.05, -3.0, 0.34], "O94": [-0.1, 2.92, 1.38], "O173": [-1.55, 1.21, -2.93], "Zr91": [0.79, 1.64, 3.03], "O159": [-3.28, 1.04, 1.12], "O207": [2.95, -1.67, -1.42], "O180": [2.55, -2.42, 1.16], "O108": [1.69, 0.01, -3.32]}}, "r²SCAN": {"bonds_angstrom": {"H211": {"O156": 0.97}}, "new_bonds_between_host_atoms_angstrom": {"Pt63–Zr90": 3.22, "Pt67–Zr90": 3.34, "Zr87–O185": 2.69, "Zr102–O140": 2.47, "Zr122–O136": 2.5, "Zr137–O176": 2.55, "Zr179–O185": 2.61}, "broken_bonds_angstrom": {"O85–Zr122": 3.06, "Zr90–O118": 2.91, "Zr90–O177": 2.99}, "largest_move_of_a_host_atom_angstrom": {"within 5 Å": 0.48, "beyond": 0.54}}}, "other_minima_without_the_electronic_search": {"r²SCAN": [{"eV_higher": 0.51, "bonded_to": "one O"}, {"eV_higher": 0.93, "bonded_to": "one O"}, {"eV_higher": 2.93, "bonded_to": "three Zr"}]}, "electrons": {"HSE06": {"oxide_edges_nearest_the_defect_in_the_clean_stack_eV": {"valence": -2.03, "conduction": 3.03}, "those_edges_as_the_layer_of_defects_shifts_them_eV": {"valence": -2.28, "conduction": 2.78}, "peaks_that_it_adds_in_that_gap": "none found", "bader_electrons_gained_by_the_electrode": 0.42, "bader_charges": {"H211": 0.61, "O156": -1.3}, "their_changes_from_the_clean_stack": {"O156": -0.04}, "shift_of_the_oxide's_bands_eV_by_distance_from_that_interface": {"4 Å": -0.14, "7 Å": -0.23, "11 Å": -0.27, "13 Å": -0.3, "16 Å": -0.2}}, "LAK": {"oxide_edges_nearest_the_defect_in_the_clean_stack_eV": {"valence": -1.58, "conduction": 2.52}, "those_edges_as_the_layer_of_defects_shifts_them_eV": {"valence": -1.75, "conduction": 2.35}, "peaks_that_it_adds_in_that_gap": "none found", "bader_electrons_gained_by_the_electrode": 0.41, "bader_charges": {"H211": 0.61, "O156": -1.3}, "their_changes_from_the_clean_stack": {"O156": -0.04}, "shift_of_the_oxide's_bands_eV_by_distance_from_that_interface": {"4 Å": -0.1, "7 Å": -0.17, "11 Å": -0.18, "13 Å": -0.16, "16 Å": -0.13}}, "r²SCAN": {"oxide_edges_nearest_the_defect_in_the_clean_stack_eV": {"valence": -1.47, "conduction": 2.53}, "those_edges_as_the_layer_of_defects_shifts_them_eV": {"valence": -1.64, "conduction": 2.36}, "peaks_that_it_adds_in_that_gap": "none found", "bader_electrons_gained_by_the_electrode": 0.4, "bader_charges": {"H211": 0.61, "O156": -1.29}, "their_changes_from_the_clean_stack": {"O156": -0.05}, "spin_on_the_near_atoms_muB": 0.0, "shift_of_the_oxide's_bands_eV_by_distance_from_that_interface": {"4 Å": -0.1, "7 Å": -0.17, "11 Å": -0.18, "13 Å": -0.16, "16 Å": -0.13}}}, "run_times": ["search of the defect's forms with the learned potential PET-MAD (211 atoms): 517 s on 16 vCPUs (AMD EPYC).", "relaxation with r²SCAN (210 atoms): 99 s on 16 vCPUs (AMD EPYC).", "single point with r²SCAN, 2 runs (210 atoms): 164 to 538 s each on 32 vCPUs (AMD EPYC).", "relaxation with r²SCAN, 6 runs (211 atoms): 253 to 1,973 s each on 32 vCPUs (AMD EPYC, AMD EPYC 9755, Intel Xeon).", "relaxations with a learned potential, and not DFT (211 atoms): 12 s on one shared H100.", "single point with r²SCAN, 2 runs (211 atoms): 14 to 48 s each on one H100.", "relaxation with r²SCAN (210 atoms): 18 s on one H100.", "single point with HSE06, 2 runs (210 atoms): 63 to 302 s each on one H200.", "relaxation with HSE06, 3 runs (210 to 211 atoms): 28 to 46 s each on one H100.", "single point with HSE06, 2 runs (210 to 211 atoms): 62 to 64 s each on one H100.", "single point with LAK (210 atoms): 1,994 s on 32 vCPUs (AMD EPYC).", "single point with LAK (210 atoms): 333 s on 16 vCPUs (AMD EPYC).", "single point with LAK (211 atoms): 20 s on one H100."]}